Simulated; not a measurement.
{"formula": "Ta4Co4Si7", "space_group": "I4/mmm", "property": "magnetic ground state among collinear orders", "method": {"name": "r²SCAN", "program": "dft", "known_error": "On metals of V to Ni other than oxides and halides in our tests, it told rightly whether a magnet has a net moment or is an antiferromagnet in 82 of 96, made strong magnets' net moments 14% too large on average, and gave moments to 13 of 22 that have no magnetic order. Its competing phases and elements may have used any of our builds. Put on one zero, their energies agreed within 0.13 meV per atom in nine of ten, but about one magnetic run in fifty ended in another state."}, "notes": ["The moments are spins alone, and a site's is that within a sphere whose radius is about 0.4 of its atom's shortest bond.", "The values with spin–orbit coupling rest on a further run, with no atom moved and the spins started along c. All the others leave it out.", "Plain r²SCAN's moments in the antiferromagnetic metals that we tested were about right where the measured ones are large, but 1 to 2 μB too high where those are about 2 μB or less. Plain r²SCAN also gives moments, small or large, to many metals that have no magnetic order."], "structure": {"cell": {"a": 12.452, "c": 4.933}, "sites": [["Ta", "8h", 0.3663, 0.3663, 0], ["Ta", "8i", 0.1905, 0, 0], ["Co", "16k", 0.1489, 0.6489, 0.25], ["Si", "4e", 0, 0, 0.2509], ["Si", "8h", 0.2092, 0.2092, 0], ["Si", "8i", 0.4055, 0, 0], ["Si", "8j", 0.2007, 0.5, 0]], "relaxed_in": "r²SCAN", "starting_structure": "a calculated one from the Materials Project"}, "values": {"magnetic_order": "antiferromagnetic", "kind_of_order_is_decided_in_this_method": false, "net_moment_μB_per_formula_unit": 0.0, "site_moments_μB": {"Co": [0.18, -0.18]}, "with_spin_orbit": {"sizes_of_spin_moments_μB": {"Co": 0.15}}, "without_it_on_the_same_k_points": {"sizes_of_spin_moments_μB": {"Co": 0.17}}}, "ground_state": {"method": "r²SCAN", "program": "dft", "energy_above_hull_meV_per_atom": 0}, "notes_on_the_results": {"notes": ["The magnetic order is undecided, since the lowest states are too close to rank with confidence. The values are for one of them. Spins are parallel out to 3.56 Å, and opposed in all of the Co–Co pairs at 3.71 Å and in none at 4.33 Å. DFT often gives a metal weak moments that the real one lacks, so this one's may not be real.", "This is the lowest state found from 29 collinear starts. With the two compared states relaxed and with the full k-points, this state lies 1.3 meV per Co below the state without moments."]}}